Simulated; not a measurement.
{"formula": "V3Ru3Si2", "space_group": "R3m", "property": "magnetic ordering temperature, exchange couplings and magnons", "method": {"name": "r²SCAN linear response, with a classical Monte Carlo", "program": "The DFT code and UppASD 6.0.2"}, "notes": ["The spins are turned slightly, with all the electrons free to relax, and the energy is mapped on E = −Σ J e·e over pairs of unit vectors, so a positive J favours parallel spins.", "The Curie–Weiss temperature is much rougher than an ordering temperature, and can have the wrong sign where couplings compete.", "A coupling's neighbours are the number of such pairs that an atom of its first site has, on average.", "An element's sites are numbered as they come in the structure.", "The remaining notes are on the crystal's structure and ground state.", "r²SCAN can give a metal moments that are too large, or that the real one lacks, and can choose the wrong order."], "values": {"curie_temperature_K": 384, "mean_field_temperature_K": 599, "curie_weiss_temperature_K": 234, "model_keeps_the_order": true, "magnon_bandwidth_meV": 494, "spin_wave_stiffness_meV_Å2": 864, "exchange_stiffness_pJ_per_m": 3.5, "mean_spins_with_what_they_induce_μB": {"V1": 0.2, "V2": 1.51, "V3": 0.27}, "chief_couplings": [{"pair": "V1–V2", "distance_Å": 2.47, "neighbours": 1, "spins": "opposed", "J_meV": -33.6}, {"pair": "V1–V2", "distance_Å": 4.84, "neighbours": 6, "spins": "opposed", "J_meV": -1.2}, {"pair": "V2–V3", "distance_Å": 2.56, "neighbours": 3, "spins": "opposed", "J_meV": -27.8}, {"pair": "V1–V3", "distance_Å": 4.12, "neighbours": 3, "spins": "parallel", "J_meV": -1.5}, {"pair": "V1–V1", "distance_Å": 4.17, "neighbours": 6, "spins": "parallel", "J_meV": 0.43}, {"pair": "V2–V2", "distance_Å": 4.17, "neighbours": 6, "spins": "parallel", "J_meV": 14.2}, {"pair": "V2–V2", "distance_Å": 7.22, "neighbours": 12, "spins": "parallel", "J_meV": 1.0}, {"pair": "V3–V3", "distance_Å": 4.17, "neighbours": 6, "spins": "parallel", "J_meV": -1.2}]}, "structure": {"cell": {"a": 4.167, "c": 20.428}, "sites": [["V", "3a", 0, 0, 0], ["V", "3a", 0, 0, 0.1209], ["V", "3a", 0, 0, 0.4968], ["Ru", "3a", 0, 0, 0.3712], ["Ru", "3a", 0, 0, 0.6222], ["Ru", "3a", 0, 0, 0.8718], ["Si", "3a", 0, 0, 0.2464], ["Si", "3a", 0, 0, 0.7472]], "relaxed_in": "r²SCAN", "starting_structure": "a calculated one from the Alexandria database"}, "ground_state": {"method": "r²SCAN", "program": "dft", "energy_above_hull_meV_per_atom": 14, "magnetic_order": "ferrimagnetic"}, "notes_on_the_results": {"notes": ["In this calculation it is a metal. The moments on Ru1 (0.16 μB) and Ru3 (0.24 μB) count as induced, and not as spins. Induced moments are by Hirshfeld's partitioning.", "All of one atom's couplings add up to: V1 +41.2, V2 +228, V3 +69.0 meV. In such a sum each counts as positive where it favours this order. The model fades them out between 12 and 24 Å, and each sum is of the faded ones, though the chief couplings are given whole. In the model, parallel spins lie 83 meV per spin above this order, with the structure held.", "In the model this order is stable against every small turn, so no spiral, canting or other order lies lower.", "Pairs with the small moments of V1 and V3 carry 74% of the couplings. Such moments change their size as they turn, which the model leaves out, so the temperatures are rough. In a ferrimagnet the Curie–Weiss temperature describes only the susceptibility far above the transition, and says little about the transition itself.", "The magnons are from linear spin-wave theory without anisotropy. Their stiffness is the geometric mean of three principal values that run from 470 to 1200 meV Å². The higher magnons would be broadened by the electrons' spin flips.", "The response is on a k-mesh of 864 points, with a smearing of 0.1 eV.", "A metal's distant couplings converge slowly. In our test on 142 metals of up to 16 atoms, by the force theorem, a k-mesh 1.5 times as fine, with the couplings faded out by 36 Å, changed the mean-field temperature by a median 1%. It changed those stiffnesses and magnon speeds that we would give as values by a median 3%, and one in ten by over 14%, and it reversed the order's stability against small turns in 9 of the metals."]}, "run_times": {"this_property": ["r²SCAN single point (8 atoms, 196 k-points, spin-polarised, light settings): 9 s on 4 vCPUs (AMD EPYC).", "r²SCAN single point with exchange couplings (8 atoms, 864 k-points, spin-polarised): 10 min on 8 vCPUs (Intel Xeon).", "UppASD, classical Heisenberg Monte Carlo temperature scan with the model's ground state and spin waves (3 spins and 2,584 couplings per cell, supercells of some thousands of spins): 5.9 min on 4 vCPUs (AMD EPYC).", "Together these used 1.8 vCPU-hours."]}}